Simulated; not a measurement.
{"formula": "CH7NO", "space_group": "Pbca", "property": "effective masses", "method": {"name": "r²SCAN+rVV10 without spin–orbit coupling or phonons, as the bare bands' conductivity masses, averaged over each edge's carriers at 300 K", "program": "The DFT code and BoltzTraP2 26.3.1"}, "notes": ["A carrier's mass is the harmonic mean over directions.", "The distance to the next band is the least at one k-point, among the states within 0.1 eV of the edge.", "The remaining notes are on the crystal's structure and ground state.", "In a crystal of molecules, the gap in r²SCAN+rVV10 was typically 35 to 45% narrower than by G₀W₀ in our tests."], "caution": "Some of these results are doubtful; see the notes after them.", "values": {"electron_mass_mₑ": 0.87, "electron_masses_by_direction_mₑ": {"along a": 0.62, "along c": 0.67, "along b": 2.9}, "electron_density_of_states_mass_mₑ": 1.0, "effective_density_of_conduction_states_at_300_K_per_cm3": 2.7e+19, "conduction_bottom_at": "Γ", "distance_to_the_next_conduction_band_eV": 0.05, "hole_mass_mₑ": 7.2, "hole_masses_by_direction_mₑ": {"along a": 4.2, "along b": 10, "along c": 13}, "hole_density_of_states_mass_mₑ": 8.5, "effective_density_of_valence_states_at_300_K_per_cm3": 6.2e+20, "valence_top_at": "Γ", "distance_to_the_next_valence_band_eV": 0.0}, "structure": {"cell": {"a": 7.348, "b": 10.694, "c": 7.517}, "sites": [["C", "8c", 0.2164, 0.2342, 0.0491], ["H", "8c", 0.0518, 0.0519, 0.3224], ["H", "8c", 0.061, 0.5598, 0.6743], ["H", "8c", 0.078, 0.1997, 0.0262], ["H", "8c", 0.1065, 0.5405, 0.3311], ["H", "8c", 0.1506, 0.0902, 0.6037], ["H", "8c", 0.1918, 0.6838, 0.9601], ["H", "8c", 0.2454, 0.7122, 0.1864], ["O", "8c", 0.2306, 0.1357, 0.5139], ["N", "8c", 0.0261, 0.0101, 0.7471]], "relaxed_in": "r²SCAN+rVV10", "starting_structure": "a measured one, of the deuterated compound, from the Crystallography Open Database"}, "ground_state": {"method": "r²SCAN+rVV10", "program": "dft", "energy_above_hull_meV_per_atom": 82, "magnetic_order": "none"}, "notes_on_the_results": {"notes": ["The remaining notes are on the crystal's structure and ground state.", "Its volume ends 8% smaller than in the measured structure from which it began. The calculation leaves out thermal and zero-point expansion."], "on_the_method": {"known_error": "We have no test on crystals of molecules or on bands as narrow as its holes', whose masses depend strongly on the functional, and whose real carriers often hop as small polarons."}}, "run_times": {"this_property": ["r²SCAN+rVV10 single point with band energies, 5 runs (80 atoms, 3×3×3 k-mesh): from 17 s (bands at 26 k-points) to 67 s (bands at 320 k-points) on 16 vCPUs, summing to 3.6 min.", "BoltzTraP2, band interpolation and Boltzmann transport (80 atoms, 12 bands, 338 irreducible k-points): 5 s on 4 vCPUs (AMD EPYC).", "Together these used 57 vCPU-minutes."]}}